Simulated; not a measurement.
{"material": "bilayer TaMnTe₃", "family": "van der Waals bilayers", "design": {"layer": "TaMnTe3"}, "joint": "bilayer TaMnTe₃", "method": "Two layers in vacuum, at 0 K, with their atoms and lattice relaxed in r²SCAN+rVV10 (PAW, 500 eV, and 700 eV for the lattice). They are also pressed up to 1.2 Å closer and relaxed again, and the lower minimum is kept. Stiffnesses are those between the layers' centres of mass, with each plane of atoms free to move as a whole, and that for shear is the mean of two directions. The parted layers keep the joint's lattice. Where a crystal has two unlike gaps that alternate, only one is calculated. What is given for one layer is the bottom one's, and the top one may differ. A gap under 0.05 eV is given as 0. None is given unless r²SCAN+rVV10's runs agree in each atom's moment and in the direct gap at the zone's centre, and HSE06 keeps the atoms' spins. The starting order of the spins was picked from collinear starts in one layer, in its own cell and three cells of twice the area, by single points in r²SCAN+rVV10. It needn't be the lowest, or the real crystal's. Another order replaces parallel spins, and a larger cell the layer's own, only if it is over 10 meV lower for each magnetic atom. No other spin state of the atoms, noncollinear order, order between the layers, stacking or charge-density wave is sought. The band gaps weren't checked against measurements.", "check_against_measurements": {"summary": "Against the shear modes of few-layer graphene, hBN and 18 stacks of chalcogenides, measured by Raman scattering or pump and probe, the mean shear stiffness was 38% off in a change between two of them, and it met the check's bar only without Bi₂Te₃ (Zhao et al., 2014), which had been set aside beforehand. It was too low in every case, and by 26 to 62% in the tellurides, among them MnBi₂Te₄ (Bartram et al., 2022), the only magnet or ternary, and one crystal's softer direction was threefold off (Froehlicher et al., 2017). Against breathing modes the normal stiffness was too low in 17 of 20 crystals, and most of its error is from Bi₂Te₃ and MnBi₂Te₄, whose measurements others contradict. The gap was 0.15 Å wider on average than 26 bulk crystals' (Crystallography Open Database), or 0.08 Å without the four whose outermost atoms are pnictogens. The work of separation missed its bar, and at 0.19 J/m² off in a change did no better than predicting none.", "properties": {"shear stiffness": {"bar": "met", "least_change_taken_as_resolved": "40%"}, "normal stiffness": {"bar": "missed, with an error in a change of 76% on all 20 crystals, against a bar of 28%, and 104% for predicting no change", "least_change_taken_as_resolved": "80%"}, "gap between the layers": {"bar": "missed, with an error in a change of 0.33 Å, against a bar of 0.15, and 0.64 for predicting no change", "least_change_taken_as_resolved": "0.35 Å"}}, "failed": {"work of separation": "an error in a change of 0.19 J/m², against a bar of 0.10 and 0.19 for predicting no change"}}, "start": "The layers began as they lie in a library's structure of the crystal, which a learned potential had relaxed, or had left as listed if it hardly moved it. The library doesn't list that structure as measured. Their gap began at 2.99 Å. Once relaxed, they were pressed 1.2 Å closer and relaxed again, which led to the same energy, within 0.002 J/m².", "spins": "Each layer of the joint began with 1 of its 2 magnetic atoms reversed. In the relaxed bilayer the magnetic atoms' moments, by Hirshfeld's division, have sizes of 3.73 μB on Mn. The cell's net moment is 0.00 μB.", "k_mesh": [14, 5], "values": {"normal_stiffness_GPa_per_nm": 50.5, "breathing_mode_per_cm": 23.6, "breathing_mode_share_of_rigid_motion": 0.99, "shear_stiffness_GPa_per_nm": 18.2, "shear_modes_per_cm": [14.1, 14.1], "gap_between_outermost_nuclei_angstrom": 2.394, "nearest_atoms": "Te–Te", "nearest_distance_angstrom": 3.89, "work_of_separation_J_per_m2": 0.326, "rigid_pull_angstrom_and_J_per_m2": [[-0.3605, 0.0485], [-0.1805, 0.0103], [-0.0005, 0.0], [0.1795, 0.0074], [0.3595, 0.0254], [0.5395, 0.049], [0.7195, 0.0748], [0.8995, 0.1008], [1.0795, 0.1256]], "one_layer_as_it_lies_in_the_joint": {"method": "r²SCAN+rVV10 without spin–orbit coupling", "band_gap_eV": 0}, "bilayer": {"method": "r²SCAN+rVV10 without spin–orbit coupling", "band_gap_eV": 0}}, "structure_before_relaxing": {"lattice_angstrom": [[3.5482, 0.0, 0.0], [0.0, 10.4365, 0.0], [0.0, 0.0, 27.0]], "symbols": ["Mn", "Mn", "Ta", "Te", "Te", "Te", "Te", "Ta", "Te", "Te", "Mn", "Mn", "Ta", "Te", "Te", "Te", "Te", "Ta", "Te", "Te"], "positions_angstrom": [[2.661, 9.408, 9.522], [0.887, 1.028, 9.934], [0.887, 7.236, 9.497], [0.887, 9.302, 11.415], [2.661, 1.134, 8.04], [2.661, 7.822, 7.45], [0.887, 2.615, 12.005], [2.661, 3.201, 9.958], [2.661, 5.84, 11.265], [0.887, 4.597, 8.19], [2.661, 1.882, 17.066], [0.887, 3.939, 17.478], [0.887, 10.146, 17.042], [0.887, 1.776, 18.96], [2.661, 4.045, 15.585], [2.661, 0.296, 14.995], [0.887, 5.525, 19.55], [2.661, 6.111, 17.503], [2.661, 8.75, 18.81], [0.887, 7.507, 15.735]], "layer": [0, 0, 0, 0, 0, 0, 0, 0, 0, 0, 1, 1, 1, 1, 1, 1, 1, 1, 1, 1], "starting_moments_muB": [4.5, -4.5, 0.0, 0.0, 0.0, 0.0, 0.0, 0.0, 0.0, 0.0, 4.5, -4.5, 0.0, 0.0, 0.0, 0.0, 0.0, 0.0, 0.0, 0.0]}, "structure": {"lattice_angstrom": [[3.7537, 0.0, 0.0], [0.0, 10.7298, 0.0], [0.0, 0.0, 25.92]], "symbols": ["Mn", "Mn", "Ta", "Te", "Te", "Te", "Te", "Ta", "Te", "Te", "Mn", "Mn", "Ta", "Te", "Te", "Te", "Te", "Ta", "Te", "Te"], "positions_angstrom": [[2.815, 9.564, 9.225], [0.938, 0.952, 9.805], [0.938, 7.208, 9.266], [0.938, 9.327, 11.103], [2.815, 1.197, 7.937], [2.815, 7.793, 7.291], [0.938, 2.707, 11.763], [2.815, 3.308, 9.809], [2.815, 5.936, 10.998], [0.938, 4.585, 8.084], [2.815, 2.041, 16.116], [0.938, 4.158, 16.696], [0.938, 10.415, 16.111], [0.938, 1.796, 17.983], [2.815, 4.395, 14.818], [2.815, 0.285, 14.157], [0.938, 5.929, 18.63], [2.815, 6.514, 16.654], [2.815, 9.137, 17.837], [0.938, 7.786, 14.923]], "layer": [0, 0, 0, 0, 0, 0, 0, 0, 0, 0, 1, 1, 1, 1, 1, 1, 1, 1, 1, 1], "moments_muB": [3.73, -3.73, -0.47, 0.0, -0.01, 0.0, 0.0, 0.47, 0.03, -0.03, 3.73, -3.73, -0.47, 0.01, 0.0, 0.0, 0.0, 0.47, 0.03, -0.03]}, "run_times": ["r²SCAN+rVV10 relaxation of the lattice in the DFT code, 2 runs (20 atoms): 421 to 503 s each on 32 vCPUs (AMD EPYC).", "r²SCAN+rVV10 relaxation, 3 runs (10 to 20 atoms): 29 to 144 s each on 32 vCPUs (AMD EPYC, Intel Xeon).", "r²SCAN+rVV10 single points, 102 runs (20 atoms): 23 to 230 s each on 32 vCPUs (AMD EPYC, Intel Xeon).", "r²SCAN+rVV10 band edges (10 atoms): 52 s on 16 vCPUs (AMD EPYC).", "r²SCAN+rVV10 band edges (20 atoms): 77 s on 32 vCPUs (AMD EPYC)."]}